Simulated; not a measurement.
{"formula": "Cu(NH3)2Cl2", "space_group": "Cmcm", "property": "effective masses", "method": {"name": "r²SCAN+rVV10 without spin–orbit coupling or phonons, as the bare bands' conductivity masses, averaged over each edge's carriers at 300 K", "program": "The DFT code and BoltzTraP2 26.3.1", "known_error": "We have no test on magnets or on bands as narrow as its electrons', whose masses depend strongly on the functional, and whose real carriers often hop as small polarons."}, "notes": ["A carrier's mass is the harmonic mean over directions.", "The distance to the next band is the least at one k-point, among the states within 0.1 eV of the edge.", "The moments are held in their order, which a real crystal may have lost at 300 K. Another order, even of nearly the same energy, can halve or double a heavy mass.", "Values are capped at 50 mₑ. A heavier mass is only rough, and the interpolation's noise can make it far too light.", "The remaining notes are on the crystal's structure and ground state.", "r²SCAN binds monovalent Cu in halides too weakly against divalent Cu and the metal, by 0.3 to 0.5 eV for each Cu atom in our tests against measurement. So it makes the real CuCl, CuBr and CuI unstable, and halides with less Cu too stable.", "Without a U, the gap in r²SCAN+rVV10 of a compound with moments on an open d shell can be several times too narrow.", "r²SCAN+rVV10 can choose the wrong magnetic order, or give one to a crystal that really has none."], "caution": "Some of these results are doubtful; see the notes after them.", "structure": {"cell": {"a": 7.608, "b": 10.649, "c": 5.683}, "sites": [["Cu", "4c", 0, 0.1099, 0.25], ["N", "8g", 0.2423, 0.6092, 0.25], ["H", "8g", 0.1956, 0.5193, 0.25], ["H", "16h", 0.1907, 0.3472, 0.6056], ["Cl", "4c", 0, 0.3337, 0.25], ["Cl", "4c", 0, 0.888, 0.25]], "relaxed_in": "r²SCAN+rVV10", "starting_structure": "a measured one from the Crystallography Open Database"}, "values": {"electron_mass_mₑ": 5.3, "electron_masses_by_direction_mₑ": {"along a": 4.3, "along c": 5.2, "along b": 7.0}, "electron_density_of_states_mass_mₑ": 3.9, "effective_density_of_conduction_states_at_300_K_per_cm3": 1.9e+20, "distance_to_the_next_conduction_band_of_its_spin_eV": 0.05, "hole_mass_mₑ": 1.9, "hole_masses_by_direction_mₑ": {"along c": 0.63, "along a": "over 50", "along b": "over 50"}, "hole_density_of_states_mass_mₑ": 9.4, "effective_density_of_valence_states_at_300_K_per_cm3": 7.2e+20, "distance_to_the_next_valence_band_of_its_spin_eV": 0.0}, "ground_state": {"method": "r²SCAN+rVV10", "program": "dft", "energy_above_hull_meV_per_atom": 30, "magnetic_order": "antiferromagnetic"}, "notes_on_the_results": {"notes": ["Holes: 0.63 mₑ along c, 160 along a and 230 along b, with a harmonic mean of 1.88. Their density-of-states mass, with all bands and valleys, is 9.40 mₑ. At the edge's own wavevector, the next band of its spin lies 0.03 eV lower. Among the states within 0.1 eV of the edge, that vertical distance falls to zero.", "The gap of these bands, 1.25 eV, is well under HSE06's, 3.34, but HSE06 can overstate the gaps of such compounds, so either may be the nearer.", "The magnetic cell is twice as large as the crystal's primitive cell. That folds the bands, so the next band can be the same one, brought from another wavevector."]}, "run_times": {"this_property": ["r²SCAN+rVV10 single point with band energies, 7 runs (44 atoms, 90 k-points, spin-polarised): from 13 s (bands at 1 k-point) to 71 s (bands at 320 k-points) on 16 vCPUs (AMD EPYC), summing to 5.6 min.", "BoltzTraP2, band interpolation and Boltzmann transport (44 atoms, 12 bands, 675 irreducible k-points): 13 s on 4 vCPUs (AMD EPYC).", "Together these used 90 vCPU-minutes."]}}